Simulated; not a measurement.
{"formula": "ZnIn3AsSe4", "space_group": "P1", "property": "relaxed structure and formation energy", "method": {"name": "r²SCAN+rVV10", "program": "dft", "known_error": "On compounds with a large volume per atom in our tests, it missed measured formation enthalpies by 0.06 eV per atom and volumes by 1.7% on average. Its competing phases and elements may have used any of our builds. Put on one zero, their energies agreed within 0.13 meV per atom in nine of ten, but about one magnetic run in fifty ended in another state."}, "notes": ["A learned potential took the relaxation's first steps, and DFT finished it. No distortion of lower symmetry was looked for, except any that an order of spins or orbitals brings, so the crystal may be unstable against one.", "The hull is built from a list of measured and predicted phases of these elements, in the same method. Most of those were relaxed by a learned potential and then loosely by DFT, which in a few left the potential's cell as it was.", "A label such as In1 counts that element's sites, in the structure's order.", "The formation energy is relative to hcp Zn, fcc In, grey As and trigonal Se.", "Our list of phases has no other structure of this formula, so none was compared.", "The relaxed crystal is itself among the listed phases, one from the Materials Project.", "The gap in r²SCAN+rVV10 is typically 20 to 30% too narrow, by our tests."], "values": {"formation_energy_eV_per_atom": -0.648, "energy_above_hull_meV_per_atom": 6, "cohesive_energy_eV_per_atom": 3.26, "band_gap_eV": 1.25, "gap_is_direct": true, "least_direct_gap_eV": 1.25, "density_g_per_cm3": 5.42, "volume_Å3_per_atom": 27.28, "magnetic_order": "none", "dimensions_of_bonding": 3, "is_polar": true, "nearest_neighbours_Å": {"Zn–As": 2.45, "Zn–Se": 2.46, "In–As": 2.6, "In–Se": 2.6}, "neighbours": {"Zn": "1 As at 2.45 Å and 3 Se (2 at 2.46 and 1 at 2.47 Å) [ZnAsSe₃ tetrahedron, angles 105 to 116°]", "In1, In2 and In3": "1 As at 2.60 Å and 3 Se at 2.60 to 2.64 Å [InAsSe₃ tetrahedron, angles 102 to 117°]", "As": "1 Zn at 2.45 Å and 3 In at 2.60 Å", "Se1, Se3 and Se4": "1 Zn at 2.46 to 2.47 Å and 2 In at 2.60 to 2.61 Å", "Se2": "3 In (1 at 2.63 and 2 at 2.64 Å)"}, "shortest_distances_of_other_pairs_Å": {"Zn–In": 3.98}, "lowest_mixture_of_other_formulas": [{"formula": "ZnIn2Se4", "space_group": "I-4", "share_of_atoms": 0.778, "formation_energy_eV_per_atom": -0.737, "structure_is_from": "the Materials Project"}, {"formula": "InAs", "space_group": "F-43m", "share_of_atoms": 0.222, "formation_energy_eV_per_atom": -0.36, "structure_is_from": "the Materials Project"}], "energy_above_that_mixture_meV_per_atom": 6}, "structure": {"cell": {"a": 5.804, "b": 7.1, "c": 7.135, "alpha": 80.23, "beta": 66.01, "gamma": 66.07}, "sites": [["Zn", "1a", 0, 0, 0], ["In", "1a", 0.4169, 0.3847, 0.8057], ["In", "1a", 0.6292, 0.5931, 0.1942], ["In", "1a", 0.823, 0.7948, 0.5971], ["As", "1a", 0.4395, 0.711, 0.9032], ["Se", "1a", 0.0752, 0.2676, 0.1227], ["Se", "1a", 0.2693, 0.462, 0.488], ["Se", "1a", 0.6455, 0.9208, 0.2978], ["Se", "1a", 0.9034, 0.0997, 0.6841]], "relaxed_in": "r²SCAN+rVV10", "before_relaxation": {"source": "a calculated one from the Materials Project", "space_group": "P1", "cell": {"a": 5.976, "b": 7.275, "c": 7.319, "alpha": 80.09, "beta": 66.01, "gamma": 65.82}, "sites": [["Zn", "1a", 0, 0, 0], ["In", "1a", 0.4095, 0.3919, 0.8096], ["In", "1a", 0.6248, 0.5993, 0.195], ["In", "1a", 0.8157, 0.7969, 0.603], ["As", "1a", 0.439, 0.7128, 0.9056], ["Se", "1a", 0.0648, 0.2754, 0.1145], ["Se", "1a", 0.2698, 0.4766, 0.4924], ["Se", "1a", 0.659, 0.9146, 0.2976], ["Se", "1a", 0.8827, 0.1007, 0.6967]]}}, "notes_on_the_results": {"notes": ["Through its 1 As and 3 Se, Zn shares corners with 9 In. Through its 1 As and 3 Se, each In shares corners with 3 Zn and 6 In (In–Se/As–In 102 to 107°).", "No moments survive from a start with parallel spins.", "The band gap is direct, at Γ."]}, "run_times": {"relaxation_and_ground_state": ["r²SCAN+rVV10 single point, 2 runs (9 atoms): 14 s (48 k-points, spin-polarised) and 22 s (210 k-points) on 16 vCPUs (AMD EPYC).", "r²SCAN+rVV10 relaxation (9 atoms, 48 k-points, 5 steps): 16 s on 16 vCPUs (AMD EPYC).", "r²SCAN+rVV10 single point with band energies (9 atoms, 48 k-points, bands at 160 k-points): 28 s on 16 vCPUs (AMD EPYC).", "r²SCAN+rVV10 single point with band energies (9 atoms, 48 k-points, bands at 7 k-points): 17 s on 4 vCPUs (AMD EPYC).", "Together these used 22 vCPU-minutes."]}}